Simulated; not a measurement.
{"formula": "C14H19N", "space_group": "P-1", "property": "spin–orbit splittings at the band edges", "method": {"name": "r²SCAN with spin–orbit coupling", "program": "dft", "known_error": "In our tests on 11 semiconductors with no atom heavier than tellurium, r²SCAN's split-off energies were typically 5% under the measured ones (in Carrier and Wei, arXiv:cond-mat/0403409), while its gaps are usually too narrow, and its spin splittings have had only one test against measurement (Sakano et al., arXiv:1205.3005)."}, "notes": ["The bands, and so the gap, were made self-consistent with spin–orbit coupling, with no atom moved.", "The crystal has an inversion, which with time reversal keeps every level twofold, so no band's spins are split.", "Coordinates of k are in the reciprocal axes of the conventional cell.", "The remaining notes are on the crystal's structure and ground state.", "In a crystal of molecules, the gap in r²SCAN+rVV10 was typically 35 to 45% narrower than by G₀W₀ in our tests."], "structure": {"cell": {"a": 5.813, "b": 8.795, "c": 10.46, "alpha": 84.93, "beta": 82.47, "gamma": 80.16}, "sites": [["C", "2i", 0.0179, 0.0883, 0.1444], ["C", "2i", 0.0824, 0.5856, 0.7956], ["C", "2i", 0.0958, 0.7152, 0.5645], ["C", "2i", 0.1366, 0.1514, 0.2463], ["C", "2i", 0.1632, 0.3192, 0.206], ["C", "2i", 0.2051, 0.6444, 0.8983], ["C", "2i", 0.2223, 0.8159, 0.8717], ["C", "2i", 0.2227, 0.5977, 0.6598], ["C", "2i", 0.2359, 0.6936, 0.3268], ["C", "2i", 0.2634, 0.7445, 0.4452], ["C", "2i", 0.3945, 0.717, 0.2178], ["C", "2i", 0.3881, 0.1554, 0.6558], ["C", "2i", 0.4178, 0.207, 0.7739], ["C", "2i", 0.4538, 0.82, 0.4528], ["H", "2i", 0.0036, 0.967, 0.1713], ["H", "2i", 0.0461, 0.337, 0.4665], ["H", "2i", 0.0687, 0.4641, 0.8224], ["H", "2i", 0.0974, 0.069, 0.4361], ["H", "2i", 0.1035, 0.6263, 0.993], ["H", "2i", 0.0874, 0.6361, 0.32], ["H", "2i", 0.1328, 0.0905, 0.0524], ["H", "2i", 0.2632, 0.3643, 0.2716], ["H", "2i", 0.2622, 0.3254, 0.1095], ["H", "2i", 0.2611, 0.4856, 0.6172], ["H", "2i", 0.3011, 0.8576, 0.9487], ["H", "2i", 0.2436, 0.0939, 0.6488], ["H", "2i", 0.3097, 0.081, 0.2518], ["H", "2i", 0.3396, 0.8322, 0.7825], ["H", "2i", 0.2953, 0.187, 0.859], ["H", "2i", 0.38, 0.5755, 0.9024], ["H", "2i", 0.3936, 0.63, 0.6675], ["H", "2i", 0.3697, 0.6766, 0.1263], ["H", "2i", 0.4759, 0.8608, 0.5447], ["N", "2i", 0.0031, 0.8613, 0.6248]], "relaxed_in": "r²SCAN+rVV10", "starting_structure": "a measured one from the Crystallography Open Database"}, "values": {"r²SCAN_gap_without_the_coupling_eV": 3.74, "r²SCAN_gap_with_the_coupling_eV": 3.74, "valence_top_at": "near k = (0.33, 0.58, 0.42)", "conduction_bottom_at": "zone-boundary point k = (0.5, 0, 0)", "valence_spin_splitting_meV": 0, "valence_spin_splitting_coefficient_α_eV_Å": 0, "conduction_spin_splitting_meV": 0, "conduction_spin_splitting_coefficient_α_eV_Å": 0}, "ground_state": {"method": "r²SCAN+rVV10", "program": "dft", "energy_above_hull_meV_per_atom": 105, "magnetic_order": "none"}, "notes_on_the_results": {"notes": ["Without the coupling, neither edge is a threefold level that lies clear of the other bands, so no split-off energy is given.", "The remaining notes are on the crystal's structure and ground state.", "Its volume ends 6% smaller than in the measured structure from which it began. The calculation leaves out thermal and zero-point expansion."]}, "run_times": {"this_property": ["r²SCAN single point, 2 runs (68 atoms): 10 s (20 k-points) and 17 s (84 k-points) on 16 vCPUs.", "r²SCAN single point with band energies, 3 runs (68 atoms, 20 k-points): from 8 s (bands at 45 k-points) to 37 s (bands at 85 k-points) on 16 vCPUs, summing to 59 s.", "r²SCAN+SOC single point with band energies (68 atoms, 20 k-points, with a search for the band edges over many further k-points): 47 s on 16 vCPUs (Intel Xeon).", "Together these used 35 vCPU-minutes."]}}